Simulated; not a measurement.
{"molecule": "MoCl5(hmds)", "what": "How (bis(trimethylsilyl)amido)pentachloromolybdenum ionises, takes up an electron and breaks into ions, in the gas", "formula": "C6H18Cl5MoNSi2", "ligands": {"hmds": "bis(trimethylsilyl)amido"}, "about": "Each species is calculated as one molecule in vacuum, in its lowest form found. Molecules are chosen to fill series, and some have never been made.", "series": ["The ions of MoCl5X, in the gas", "Ions by the loss of Cl from MoCl5X, in the gas", "Ions by the loss of X from MoCl5X, in the gas"], "method": {"program": "PySCF 2.15.1, with density fitting. Our own code converges most of its orbitals, by direct minimisation, moves the atoms, and does some of its sums in a faster order.", "structures": "Relaxed in ωB97X-D3(BJ) and def2-TZVP (def2-SVP on C and H past 12 atoms), with core potentials beyond Kr, and with diffuse s and p functions for an anion. Differences of its forces gave the harmonic vibrations. Hirshfeld's charges and spins rest on spherical, spin-restricted Hartree–Fock atoms in their ground configurations, with fractional fillings.", "search": "A neutral's shapes, conformers and spins were searched with the learned potential OrbMol-v2, and then with DFT. Each ion was relaxed in its likely spins, first in def2-SVP, from the neutral's structure, from forms that the potential proposed and, with up to 8 atoms, from stretched and bent ones. It's the lowest form that any start reached, even if its bonds changed. Other isomers weren't searched for, and may lie lower.", "energies": "Differences of single points on those structures, with all electrons and scalar relativity (X2C), in x2c-TZVPPall with diffuse s, p and d functions (on H, x2c-TZVPall with a diffuse s). Each electronic state is the lowest found in ωB97X-D3(BJ), and the other methods start from it. Open shells are unrestricted, and so is a singlet where that was found to lower it. The main method is ωB97M-V, whose VV10 term is added after convergence, and B2GP-PLYP is a double hybrid. Each species has the spin that is lowest in ωB97M-V, unless all three other functionals put another lower. PBE0, and r²SCAN more so, tend to spread a hole or an extra electron too widely, which makes such ions too stable. An anion counts only if it holds its electron, in ωB97M-V and at its own structure, since the energy of one that doesn't depends on the basis.", "shared_terms": "Every method's value includes the same spin–orbit shift, from two-component X2C with Boettger's screening, in a split-valence basis, with 30% exact and 70% non-collinear Slater exchange, whose spin part is scaled where a transition metal's spin would otherwise change. In tests that scaling itself lowered a state by up to 0.14 eV (2% of an ionisation energy), and which states had it isn't recorded. The shift can also miss much of a degenerate level's lowering, which matters most in small radicals of heavy metals. Adiabatic values and thresholds are for 0 K, with the same unscaled zero-point energies. Vertical ones have none. An affinity is positive where the anion lies below the neutral.", "neutrals_whose_search_was_refined_in_PBE0-D3(BJ)_in_dft": ["MoCl5(hmds)", "MoCl5", "hmds"]}, "checks_against_measurements": ["On 24 measured vertical ionisation energies of transition metals' compounds (d⁰ and d¹⁰ halides and oxides, metallocenes and two carbonyls), ωB97M-V is off by a mean of 0.22 eV (2.3%), which passes the limit of 5% that was set beforehand, as do its trends. It had no case like this one, so this counts as unchecked.", "On 23 measured adiabatic ionisation energies of transition metals' compounds (small oxides, carbonyls, Cp compounds and three monofluorides), ωB97M-V is off by a mean of 0.22 eV (2.9%), which passes the limit of 5% that was set beforehand, as do its trends. It had no case like this one, so this counts as unchecked.", "On 36 measured adiabatic electron affinities of transition metals' compounds (mostly oxides and carbonyls, with only two halides), ωB97M-V is off by a mean of 0.20 eV (9.8%), which passes the limit of 12% that was set beforehand, as do its trends. It had no case like this one, so this counts as unchecked.", "On 14 measured vertical detachment energies (two thirds of them of metal halides' closed-shell anions), ωB97M-V is off by a mean of 0.13 eV (2.7%), but that is too few to judge. It gave no value for 1 more. Its mean signed error is -2.0%, and its largest is 0.22 eV. Its differences between related molecules are 17% off, and 5 of the 5 that are clearly not zero have the right sign. The other methods' mean errors are PBE0-D3(BJ) 11.1% on 14, r²SCAN-D4 15.0% on 14, B2GP-PLYP-D3(BJ) 5.4% on 14, CCSD(T) 1.2% on 14.", "On 16 measured thresholds of dissociative ionisation (of halomethanes, three hydrides and three carbonyls), ωB97M-V is off by a mean of 0.25 eV (2.1%), which passes the limit of 3% that was set beforehand, as do its trends. It had no case like this one, so this counts as unchecked.", "Vertical affinities and the other thresholds have no check of their own."], "check_of_the_search": "120 of these molecules, of up to 25 atoms, were drawn at random and calculated again from other starts, with twice the search. Of 63 main-group ones, 59 kept their ionisation energies and adiabatic affinity within 0.05 eV (about 0.5% of an ionisation energy), and in 1 a value changed by over 0.2 eV or only one search found the ion. Of 57 with a transition metal, 54 kept their ionisation energies and adiabatic affinity within 0.05 eV (about 0.5% of an ionisation energy), and in none a value changed by over 0.2 eV or only one search found the ion.", "check_in_a_second_code": "Psi4 1.11 repeated ωB97M-V's single points for 56 small molecules drawn at random, from its own first guess and with no search for the electronic state. Of 99 adiabatic ionisation energies and affinities, 88 agree within 0.02 eV (about 0.2% of an ionisation energy, or 1% of an affinity), and 9 differ by over 0.1 eV. In 8 of those Psi4's total energies are the higher, as they would be if it stopped in a higher state. The median difference is 0.3 meV. ", "doubts": ["Some of these results are doubtful; see the notes after them."], "ionisation": {"vertical_ionisation_energy": {"eV": {"ωB97M-V": 9.65, "PBE0-D3(BJ)": 9.17, "r²SCAN-D4": 8.82, "B2GP-PLYP-D3(BJ)": 9.42}, "agreement": "They agree on its sign, and span 0.83 eV (9% of ωB97M-V's).", "of_which_eV": {"spin–orbit": -0.02}}, "adiabatic_ionisation_energy": {"the_ion_is": "rearranged", "eV": {"ωB97M-V": 7.54, "PBE0-D3(BJ)": 7.65, "r²SCAN-D4": 8.03, "B2GP-PLYP-D3(BJ)": 8.21}, "agreement": "They agree on its sign, and span 0.67 eV (9% of ωB97M-V's).", "of_which_eV": {"zero-point": -0.04, "spin–orbit": 0.0}}, "the_ion's_relaxation_from_the_neutral's_structure_in_ωB97M-V_eV": -2.09, "the_orbital_that_is_emptied_in_ωB97M-V": {"percent_on": {"Cl 3p": 99}, "rms_radius_Å": 2.3, "without_that_electron_it_is_a": "doublet"}, "notes": ["MoCl5(hmds)⁺ has 1 stretched or broken Mo–Cl bond (3.83 Å) and 1 new Cl–Cl contact at a bonding distance (1.98 Å).", "A spectrum is unlikely to show the adiabatic value, since that form is so unlike the neutral, and a barrier may lie between them.", "In the search's def2-SVP, the lowest form with the neutral's bonds is a doublet 0.6 eV higher, which may not be a minimum."]}, "attachment": {"vertical_electron_affinity": {"eV": {"ωB97M-V": 3.86, "PBE0-D3(BJ)": 3.53, "r²SCAN-D4": 3.24, "B2GP-PLYP-D3(BJ)": 3.18}, "agreement": "They agree on its sign, and span 0.68 eV (18% of ωB97M-V's).", "of_which_eV": {"spin–orbit": 0.0}}, "adiabatic_electron_affinity": {"eV": {"ωB97M-V": 4.45, "PBE0-D3(BJ)": 4.14, "r²SCAN-D4": 3.96, "B2GP-PLYP-D3(BJ)": 3.8}, "agreement": "They agree on its sign, and span 0.65 eV (15% of ωB97M-V's).", "of_which_eV": {"zero-point": 0.02, "spin–orbit": 0.0}}, "anion's_vertical_detachment_energy": {"eV": {"ωB97M-V": 4.73, "PBE0-D3(BJ)": 4.29, "r²SCAN-D4": 3.91, "B2GP-PLYP-D3(BJ)": 3.86}, "agreement": "They agree on its sign, and span 0.87 eV (18% of ωB97M-V's).", "of_which_eV": {"spin–orbit": 0.0}}, "the_extra_electron's_orbital_in_the_relaxed_anion_in_ωB97M-V": {"percent_on": {"Mo 4d": 63, "Cl 3p": 34}, "rms_radius_Å": 1.7, "without_that_electron_it_is_a": "singlet"}}, "breaking": {"a_threshold_is": "The least energy that an electron has to bring, for two parts at rest in their lowest forms. An ion can appear later than that, since no barrier or rate of breaking is calculated, and attachment happens only at the molecule's resonances, which aren't calculated either. A negative threshold means that the step gives out energy. To break a bond into neutrals or an ion pair, an electron usually has to excite the molecule first, which can take several eV more than the energy given. Only the breaks that are listed were calculated, and another, such as one within a ligand or the loss of H2 or HX, may need less.", "breaks": [{"parts": [{"species": "MoCl4(hmds)", "name": "(bis(trimethylsilyl)amido)tetrachloromolybdenum", "spins": {"MoCl4(hmds)": "doublet", "MoCl4(hmds)⁺": "singlet", "MoCl4(hmds)⁻": "triplet"}, "in_ωB97M-V_eV": {"adiabatic ionisation energy": 8.2, "adiabatic electron affinity": 3.51}}, {"species": "Cl", "name": "chlorine atom", "spins": {"Cl": "doublet", "Cl⁺": "triplet", "Cl⁻": "singlet"}, "in_ωB97M-V_eV": {"adiabatic ionisation energy": 12.99, "adiabatic electron affinity": 3.59}}], "thresholds": [{"bond dissociation energy at 0 K": "MoCl5(hmds) → MoCl4(hmds) + Cl", "eV": {"PBE0-D3(BJ)": 0.77, "r²SCAN-D4": 1.1, "B2GP-PLYP-D3(BJ)": 1.19}, "of_which_eV": {"zero-point": -0.06, "spin–orbit": -0.04}}, {"dissociative ionisation": "e⁻ + MoCl5(hmds) → MoCl4(hmds)⁺ + Cl + 2 e⁻", "eV": {"ωB97M-V": 8.77, "PBE0-D3(BJ)": 8.68, "r²SCAN-D4": 8.77, "B2GP-PLYP-D3(BJ)": 8.83}, "agreement": "They agree on its sign, and span 0.15 eV (2% of ωB97M-V's).", "of_which_eV": {"zero-point": -0.06, "spin–orbit": -0.04}, "dissociation_energy_of_MoCl5(hmds)⁺_into_these_in_ωB97M-V_eV": 1.23}, {"dissociative ionisation": "e⁻ + MoCl5(hmds) → MoCl4(hmds) + Cl⁺ + 2 e⁻", "eV": {"ωB97M-V": 13.56, "PBE0-D3(BJ)": 13.75, "r²SCAN-D4": 14.13, "B2GP-PLYP-D3(BJ)": 14.07}, "agreement": "They agree on its sign, and span 0.57 eV (4% of ωB97M-V's).", "of_which_eV": {"zero-point": -0.06, "spin–orbit": -0.01}, "dissociation_energy_of_MoCl5(hmds)⁺_into_these_in_ωB97M-V_eV": 6.02}, {"dissociative attachment": "e⁻ + MoCl5(hmds) → MoCl4(hmds)⁻ + Cl", "eV": {"ωB97M-V": -2.94, "PBE0-D3(BJ)": -2.48, "r²SCAN-D4": -2.02, "B2GP-PLYP-D3(BJ)": -1.93}, "agreement": "They agree on its sign, and span 1.01 eV (34% of ωB97M-V's).", "of_which_eV": {"zero-point": -0.1, "spin–orbit": -0.04}, "dissociation_energy_of_MoCl5(hmds)⁻_into_these_in_ωB97M-V_eV": 1.51}, {"dissociative attachment": "e⁻ + MoCl5(hmds) → MoCl4(hmds) + Cl⁻", "eV": {"ωB97M-V": -3.01, "PBE0-D3(BJ)": -2.75, "r²SCAN-D4": -2.47, "B2GP-PLYP-D3(BJ)": -2.32}, "agreement": "They agree on its sign, and span 0.69 eV (23% of ωB97M-V's).", "of_which_eV": {"zero-point": -0.06, "spin–orbit": 0.0}, "dissociation_energy_of_MoCl5(hmds)⁻_into_these_in_ωB97M-V_eV": 1.44}, {"ion pair": "e⁻ + MoCl5(hmds) → MoCl4(hmds)⁺ + Cl⁻ + e⁻", "eV": {"ωB97M-V": 5.18, "PBE0-D3(BJ)": 5.16, "r²SCAN-D4": 5.2, "B2GP-PLYP-D3(BJ)": 5.32}, "agreement": "They agree on its sign, and span 0.16 eV (3% of ωB97M-V's).", "of_which_eV": {"zero-point": -0.06, "spin–orbit": 0.0}}]}, {"parts": [{"species": "MoCl5", "name": "molybdenum pentachloride", "spins": {"MoCl5": "doublet", "MoCl5⁺": "singlet", "MoCl5⁻": "triplet"}, "in_ωB97M-V_eV": {"adiabatic ionisation energy": 9.47, "adiabatic electron affinity": 4.39}}, {"species": "hmds", "name": "bis(trimethylsilyl)aminyl radical", "spins": {"hmds": "doublet", "hmds⁺": "singlet", "hmds⁻": "singlet"}, "in_ωB97M-V_eV": {"adiabatic ionisation energy, to hmds⁺ (rearranged)": 5.56, "adiabatic electron affinity": 2.6}, "notes": ["hmds⁺ has 1 stretched or broken Si–C bond (2.71 Å) and 1 new C–N contact at a bonding distance (1.49 Å).", "In the search's def2-SVP, the lowest form with the neutral's bonds is a triplet 2.6 eV higher, which may not be a minimum."]}], "thresholds": [{"bond dissociation energy at 0 K": "MoCl5(hmds) → MoCl5 + hmds", "eV": {"ωB97M-V": 1.33, "PBE0-D3(BJ)": 1.39, "r²SCAN-D4": 1.41, "B2GP-PLYP-D3(BJ)": 2.16}, "agreement": "They agree on its sign, and span 0.83 eV (62% of ωB97M-V's).", "of_which_eV": {"zero-point": -0.17, "spin–orbit": -0.02}}, {"dissociative ionisation": "e⁻ + MoCl5(hmds) → MoCl5⁺ + hmds + 2 e⁻", "eV": {"ωB97M-V": 10.8, "PBE0-D3(BJ)": 10.56, "r²SCAN-D4": 10.29, "B2GP-PLYP-D3(BJ)": 11.04}, "agreement": "They agree on its sign, and span 0.75 eV (7% of ωB97M-V's).", "of_which_eV": {"zero-point": -0.16, "spin–orbit": 0.0}, "dissociation_energy_of_MoCl5(hmds)⁺_into_these_in_ωB97M-V_eV": 3.26}, {"dissociative ionisation": "e⁻ + MoCl5(hmds) → MoCl5 + hmds⁺ (rearranged) + 2 e⁻", "eV": {"ωB97M-V": 6.9, "PBE0-D3(BJ)": 7.01, "r²SCAN-D4": 7.19, "B2GP-PLYP-D3(BJ)": 7.69}, "agreement": "They agree on its sign, and span 0.79 eV (11% of ωB97M-V's).", "of_which_eV": {"zero-point": -0.02, "spin–orbit": -0.02}, "dissociation_energy_of_MoCl5(hmds)⁺_into_these_in_ωB97M-V_eV": -0.64}, {"dissociative attachment": "e⁻ + MoCl5(hmds) → MoCl5⁻ + hmds", "eV": {"ωB97M-V": -3.06, "PBE0-D3(BJ)": -2.7, "r²SCAN-D4": -2.48, "B2GP-PLYP-D3(BJ)": -1.82}, "agreement": "They agree on its sign, and span 1.24 eV (41% of ωB97M-V's).", "of_which_eV": {"zero-point": -0.19, "spin–orbit": 0.0}, "dissociation_energy_of_MoCl5(hmds)⁻_into_these_in_ωB97M-V_eV": 1.39}, {"dissociative attachment": "e⁻ + MoCl5(hmds) → MoCl5 + hmds⁻", "eV": {"ωB97M-V": -1.27, "PBE0-D3(BJ)": -1.05, "r²SCAN-D4": -1.04}, "of_which_eV": {"zero-point": -0.22, "spin–orbit": -0.02}, "dissociation_energy_of_MoCl5(hmds)⁻_into_these_in_ωB97M-V_eV": 3.18}, {"ion pair": "e⁻ + MoCl5(hmds) → MoCl5⁻ + hmds⁺ (rearranged) + e⁻", "eV": {"ωB97M-V": 2.5, "PBE0-D3(BJ)": 2.91, "r²SCAN-D4": 3.3, "B2GP-PLYP-D3(BJ)": 3.71}, "agreement": "They agree on its sign, and span 1.21 eV (48% of ωB97M-V's).", "of_which_eV": {"zero-point": -0.04, "spin–orbit": 0.0}}]}], "notes": ["In ωB97M-V the lowest dissociative ionisation here is e⁻ + MoCl5(hmds) → MoCl5 + hmds⁺ (rearranged) + 2 e⁻, at 6.90 eV. It's the lowest in the other methods too.", "Of the thresholds given, the lowest whose ion keeps its own bonds is e⁻ + MoCl5(hmds) → MoCl4(hmds)⁺ + Cl + 2 e⁻, at 8.77 eV.", "In ωB97M-V the form found of MoCl5(hmds)⁺ lies 0.64 eV above MoCl5 and hmds⁺ (rearranged), so it's at best metastable, and a loose complex of those would be lower.", "In ωB97M-V the lowest dissociative attachment here is e⁻ + MoCl5(hmds) → MoCl5⁻ + hmds, at -3.06 eV. Another is lower in PBE0-D3(BJ) and B2GP-PLYP-D3(BJ)."]}, "structures": [{"species": "MoCl5(hmds)", "spin": "singlet", "in_ωB97X-D3(BJ)": {"parts": [{"part": "Mo", "count": 1, "Hirshfeld_charge_e": 0.73}, {"part": "Cl", "count": 1, "distances_Å": {"Mo–Cl": 2.28}, "Hirshfeld_charge_e": -0.16}, {"part": "Cl", "count": 1, "distances_Å": {"Mo–Cl": 2.318}, "Hirshfeld_charge_e": -0.15}, {"part": "Cl", "count": 1, "distances_Å": {"Mo–Cl": 2.302}, "Hirshfeld_charge_e": -0.17}, {"part": "Cl", "count": 2, "distances_Å": {"Mo–Cl": 2.369}, "Hirshfeld_charge_e": -0.18}, {"part": "hmds", "count": 1, "distances_Å": {"Mo–N": 1.831}, "Hirshfeld_charge_e": 0.11}], "angles_degrees": {"Cl–Mo–Cl": [79, 80, 81, 82, 95, 104, 118, 158, 161], "Cl–Mo–N": [83, 84, 101, 109, 149]}, "zero_point_energy_eV": 6.553, "atoms_Å": "Mo 0.000 0.000 0.000; Cl 0.074 -1.706 1.510; Cl -2.264 0.246 -0.437; Cl -0.239 -1.352 -1.848; Cl 2.274 -0.623 -0.231; Cl -0.632 1.176 1.961; C 1.239 4.212 0.783; Si 2.019 2.594 0.278; C 3.386 2.705 -0.990; C 2.718 1.847 1.833; N 0.629 1.631 -0.545; Si -0.255 2.645 -1.875; C -1.618 3.535 -0.970; C -0.837 1.574 -3.272; C 0.950 3.824 -2.672; H 0.778 4.801 -0.017; H 2.030 4.829 1.242; H 0.479 4.016 1.554; H 3.482 3.704 -1.437; H 3.246 1.969 -1.794; H 4.334 2.459 -0.488; H 3.450 1.060 1.620; H 3.241 2.676 2.343; H 1.961 1.455 2.523; H -1.714 3.177 0.065; H -1.431 4.620 -0.950; H -2.580 3.358 -1.474; H -1.204 2.264 -4.051; H -1.648 0.888 -3.005; H -0.010 0.991 -3.702; H 0.334 4.381 -3.400; H 1.725 3.293 -3.241; H 1.426 4.559 -2.015"}}, {"species": "MoCl5(hmds)⁺", "spin": "doublet", "⟨S²⟩_in_ωB97M-V": 0.76, "starts_relaxed": {"by the learned potential": 29, "by DFT": 4}, "in_ωB97X-D3(BJ)": {"parts": [{"part": "Mo", "count": 1, "Hirshfeld_charge_e": 0.69, "Hirshfeld_spin": 0.8}, {"part": "Cl", "count": 1, "distances_Å": {"Mo–Cl": 3.83}, "Hirshfeld_charge_e": 0.1, "Hirshfeld_spin": 0.0}, {"part": "Cl", "count": 1, "distances_Å": {"Mo–Cl": 2.223}, "Hirshfeld_charge_e": -0.09, "Hirshfeld_spin": 0.06}, {"part": "Cl", "count": 1, "distances_Å": {"Mo–Cl": 2.234}, "Hirshfeld_charge_e": -0.1, "Hirshfeld_spin": 0.1}, {"part": "Cl", "count": 1, "distances_Å": {"Mo–Cl": 2.209}, "Hirshfeld_charge_e": -0.07, "Hirshfeld_spin": 0.07}, {"part": "Cl", "count": 1, "distances_Å": {"Mo–Cl": 2.744}, "Hirshfeld_charge_e": 0.13, "Hirshfeld_spin": 0.01}, {"part": "hmds", "count": 1, "distances_Å": {"Mo–N": 1.79}, "Hirshfeld_charge_e": 0.33, "Hirshfeld_spin": -0.03}], "angles_degrees": {"Cl–Mo–Cl": [29, 66, 70, 82, 85, 96, 97, 109, 150, 178], "Cl–Mo–N": [81, 99, 110, 119, 127]}, "zero_point_energy_eV": 6.51, "atoms_Å": "Mo 0.000 0.000 0.000; Cl -1.429 -0.165 3.550; Cl -1.886 -1.162 0.178; Cl 0.753 -1.019 -1.840; Cl 1.510 -0.835 1.379; Cl -1.005 1.242 2.230; C 1.622 4.363 -0.775; Si 1.765 2.611 -0.181; C 3.057 1.646 -1.089; C 2.016 2.677 1.655; N 0.164 1.703 -0.525; Si -0.977 2.324 -1.847; C -1.699 3.918 -1.236; C -2.353 1.107 -2.105; C 0.067 2.394 -3.377; H 1.378 4.494 -1.836; H 2.623 4.799 -0.615; H 0.917 4.945 -0.165; H 2.809 1.533 -2.155; H 3.210 0.643 -0.665; H 4.013 2.190 -1.019; H 2.109 1.702 2.148; H 2.963 3.221 1.817; H 1.225 3.259 2.153; H -2.049 3.821 -0.196; H -1.018 4.775 -1.301; H -2.583 4.145 -1.855; H -2.938 1.541 -2.934; H -3.030 1.015 -1.245; H -2.033 0.108 -2.430; H -0.579 2.712 -4.212; H 0.448 1.390 -3.623; H 0.915 3.088 -3.329"}}, {"species": "MoCl5(hmds)⁻", "spin": "doublet", "⟨S²⟩_in_ωB97M-V": 0.76, "starts_relaxed": {"by the learned potential": 29, "by DFT": 3}, "in_ωB97X-D3(BJ)": {"parts": [{"part": "Mo", "count": 1, "Hirshfeld_charge_e": 0.67, "Hirshfeld_spin": 0.85}, {"part": "Cl", "count": 1, "distances_Å": {"Mo–Cl": 2.329}, "Hirshfeld_charge_e": -0.25, "Hirshfeld_spin": 0.05}, {"part": "Cl", "count": 1, "distances_Å": {"Mo–Cl": 2.34}, "Hirshfeld_charge_e": -0.22, "Hirshfeld_spin": 0.05}, {"part": "Cl", "count": 1, "distances_Å": {"Mo–Cl": 2.396}, "Hirshfeld_charge_e": -0.27, "Hirshfeld_spin": 0.05}, {"part": "Cl", "count": 1, "distances_Å": {"Mo–Cl": 2.355}, "Hirshfeld_charge_e": -0.3, "Hirshfeld_spin": -0.01}, {"part": "Cl", "count": 1, "distances_Å": {"Mo–Cl": 2.419}, "Hirshfeld_charge_e": -0.29, "Hirshfeld_spin": 0.05}, {"part": "hmds", "count": 1, "distances_Å": {"Mo–N": 1.895}, "Hirshfeld_charge_e": -0.34, "Hirshfeld_spin": -0.05}], "angles_degrees": {"Cl–Mo–Cl": [83, 84, 87, 88, 90, 91, 97, 171, 174], "Cl–Mo–N": [86, 88, 97, 101, 165]}, "zero_point_energy_eV": 6.53, "atoms_Å": "Mo 0.000 0.000 0.000; Cl -1.365 1.770 0.655; Cl -0.839 0.242 -2.171; Cl 0.877 0.011 2.230; Cl 1.759 1.500 -0.451; Cl 1.546 -1.609 -0.935; C -0.977 -4.488 0.558; Si -0.477 -2.916 1.466; C -1.269 -2.749 3.156; C 1.341 -3.228 1.769; N -1.055 -1.494 0.496; Si -2.713 -1.731 -0.202; C -3.835 -2.662 0.994; C -2.506 -2.698 -1.795; C -3.717 -0.183 -0.476; H -2.044 -4.654 0.372; H -0.598 -5.334 1.156; H -0.448 -4.506 -0.408; H -2.343 -2.532 3.142; H -0.759 -1.927 3.681; H -1.106 -3.679 3.727; H 1.799 -3.745 0.916; H 1.921 -2.327 1.987; H 1.378 -3.897 2.649; H -4.759 -2.867 0.426; H -3.469 -3.613 1.396; H -4.110 -2.008 1.836; H -1.454 -2.681 -2.117; H -3.105 -2.234 -2.594; H -2.826 -3.745 -1.681; H -3.277 0.516 -1.194; H -3.886 0.351 0.470; H -4.694 -0.527 -0.859"}}], "notes_on_the_results": {"doubts": ["ωB97M-V lies 0.45 eV outside the other functionals' range for e⁻ + MoCl5(hmds) → MoCl4(hmds)⁻ + Cl (and over 0.3 eV for the adiabatic electron affinity, the vertical electron affinity, the anion's vertical detachment energy and 2 more thresholds), so the main value is unsure. In smaller compounds of transition metals where it did so, CCSD(T) usually lay towards the others.", "The double hybrid lies 0.75 eV outside the other functionals' range for MoCl5(hmds) → MoCl5 + hmds (and over 0.6 eV for 1 more threshold). Either side may be wrong, as where one determinant describes a species badly.", "In PBE0-D3(BJ), MoCl5(hmds)⁺ at the neutral's structure slid away from the electronic state that it started in."]}, "run_times": ["ωB97X-D3(BJ) relaxations of a neutral species, with its vibrations, and its single points in four functionals and with spin–orbit coupling, and its ions at that structure, its Hartree–Fock orbitals and its dipole in small fields, in PySCF, 2 runs (32 to 33 atoms): 7,246 to 8,771 s each on 32 vCPUs (AMD EPYC, Intel Xeon).", "search over the ions' shapes, conformers and spins, with the learned potential OrbMol-v2, 4 runs (6 to 33 atoms): 33 to 659 s each on 4 vCPUs (AMD EPYC).", "ωB97X-D3(BJ) relaxations of a cation, with its vibrations, and its single points in four functionals and with spin–orbit coupling, in PySCF, 2 runs (32 to 33 atoms): 4,084 to 8,337 s each on 32 vCPUs (AMD EPYC, Intel Xeon).", "ωB97X-D3(BJ) relaxations of an anion, with its vibrations, and its single points in four functionals and with spin–orbit coupling, in PySCF, 2 runs (32 to 33 atoms): 8,488 to 9,909 s each on 32 vCPUs (AMD EPYC).", "search over shapes, conformers and spins, with the learned potential OrbMol-v2 (32 atoms): 201 s on 4 vCPUs (AMD EPYC).", "ωB97X-D3(BJ) relaxations of a neutral species, with its vibrations, and its single points in four functionals and with spin–orbit coupling, and its ions at that structure, its Hartree–Fock orbitals and its dipole in small fields, in PySCF (1 atoms): 20 s on 4 vCPUs (AMD EPYC).", "ωB97X-D3(BJ) relaxations of a cation, with its vibrations, and its single points in four functionals and with spin–orbit coupling, in PySCF (1 atoms): 14 s on 4 vCPUs (AMD EPYC).", "ωB97X-D3(BJ) relaxations of an anion, with its vibrations, and its single points in four functionals and with spin–orbit coupling, in PySCF (1 atoms): 13 s on 4 vCPUs (AMD EPYC).", "ωB97X-D3(BJ) relaxations of a neutral species, with its vibrations, and its single points in four functionals and with spin–orbit coupling, and its ions at that structure, its Hartree–Fock orbitals and its dipole in small fields, in PySCF, 2 runs (6 to 27 atoms): 1,375 to 3,032 s each on 8 vCPUs (AMD EPYC, Intel Xeon).", "ωB97X-D3(BJ) relaxations of a cation, with its vibrations, and its single points in four functionals and with spin–orbit coupling, in PySCF, 2 runs (6 to 27 atoms): 1,918 to 2,160 s each on 8 vCPUs (AMD EPYC).", "ωB97X-D3(BJ) relaxations of an anion, with its vibrations, and its single points in four functionals and with spin–orbit coupling, in PySCF, 2 runs (6 to 27 atoms): 1,969 to 2,213 s each on 8 vCPUs (AMD EPYC)."]}